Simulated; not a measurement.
{"film": "amorphous In–Zn oxide (In:Zn = 1:1)", "defect": "an oxygen vacancy", "method": "Plane-wave PAW DFT in VASP 6.6.1, with the potentials In_d, Ga_d_GW, Zn, O and H, at 450 eV, in a periodic amorphous cell of about 72 metal atoms, made self-consistent at the one k-point (¼, ¼, ¼). Each run begins with a rough one in PBEsol, which in a charged cell gives a BRMIX warning, as it starts from neutral atoms. Every run is a single point at a structure that r²SCAN relaxed in our DFT code, in a cell that a learned potential had quenched. A defect's structure is a minimum from a search about one site. It needn't be the lowest there, nor its charge the stable one. The cell has one defect for about 100 O, and a uniform background cancels any charge. Its O are matched to the perfect film's by the least movement, which also names any vacant site, and a distance from the defect is from the nearest of that site and its H. The O K edge is the absorption of X-rays by one O's 1s electron, in the dipole approximation, as the mean of three polarisations. The cell is made self-consistent, without spin, with a whole 1s electron or half of one taken from that O and from the cell, in the meta-GGA r²SCAN or LAK. With that density held, the empty levels are found at four special k-points. A line's energy is its level, plus the cost in total energy of the whole hole in the same functional, plus one constant for each method, which puts crystalline ZnO's highest peak at 537.6 eV, the median of seven published spectra, which span 1.1 eV. Lines are Gaussians, 1 eV wide at half height, and there are no vibrations or excitations of a second electron. Everything is for 528 to 548 eV. The edge is where the cross-section first reaches 0.25 Mb, the mean energy is weighted by it, and a peak is a maximum that stands out by 3% of the highest. An initial-state shift is the depth of r²SCAN's 1s level with no hole, less the mean in the perfect cell. For that, the levels of the half of the atoms that lie furthest from the defect are aligned with the perfect cell's. The O is the hydroxyl's, or at a vacancy the one within 4 Å whose level the vacancy changes most, up or down. It's compared with the O at the same site of the perfect film. A film's spectrum would be the mean over all its O. The initial-state shifts aren't corrected for the charged defect's periodic images or background. In, Ga and Zn count as bonded to O within 2.65, 2.35 and 2.5 Å, and to H within 2.45, 2.2 and 2.25, and H to O within 1.3.", "film's_making": "The film is modelled by 7 cubic, periodic and stoichiometric cells of 162 atoms, with no surface and no hydrogen of their own. A learned potential cooled each from a melt, at 10 K/ps from 1,900 to 700 K, at no pressure. 5 more of this film's cells were dropped for beginning to crystallise. r²SCAN relaxed the cells to zero pressure, though a cube keeps a shear stress of about 1 GPa, and aged them: it put a vacancy (neutral, and +2) or a proton at each O, or a hydride beside each metal atom, relaxed, undid that and relaxed again, and kept any form that was over 0.04 eV lower with no O–O or metal–metal bond. A wider search can still find lower ones. A sputtered or ALD film isn't made so, and its structure may differ.", "known_errors": "At three sites in r²SCAN with a whole hole, a 3×3×3 mesh in place of the four k-points changed the cross-section by 1% on average, and moved the edge and peaks by at most 0.1 eV, though a faint peak can come or go. No larger cell was tried, and no second code has repeated a spectrum.", "lab_check": "Six measured peaks of crystalline β-Ga₂O₃, In₂O₃ and Mg(OH)₂ were compared with our nearest ones. On the scale that we had fixed beforehand, from the highest peaks of ZnO and MgO, r²SCAN's with a whole hole were 1.0 eV off on average, or 30% of the peaks' spacing, which misses our bar of 15%. That matched different peaks of MgO, so after seeing the spectra we set the scale here on ZnO alone. On it the miss is 0.5 eV (15%) with a whole hole in either functional, which is no fresh test. Half a hole does as well on the oxides, but gives no separate first peak in the hydroxide. The heights weren't checked, and we found no measured spectrum of a film like these or of a defect.", "series": "O K edges: oxygen vacancies in amorphous In–Zn oxide (In:Zn = 1:1)", "cell": {"name": "cell 7, site 108, from a later search", "atoms_with_no_defect": "In36 Zn36 O90", "side_Å": 12.81, "film's_density_g/cm³": 6.32}, "charge": "+2", "metals_about_the_vacant_site_in_the_perfect_film": "In4", "atoms_within_4_Å_of_the_defect_or_described_below,_by_their_numbers_in_this_cell,_xyz_in_Å": "the vacant site: 0.00 0.00 0.00; O 77: -2.42 -0.17 0.14; In 17: -1.85 0.46 -1.76; O 139: 0.51 -2.01 1.59; In 8: -1.61 -1.49 1.59; In 19: 0.32 2.59 0.80; In 35: 2.32 -1.50 0.28; O 147: 1.37 -1.90 -1.65; O 131: -0.12 0.93 -2.73; O 80: 0.35 1.50 2.52; O 74: -1.40 2.67 -0.28; O 119: 1.98 2.48 -0.49; O 151: 3.09 0.33 1.12; O 141: -1.56 -2.02 -2.11; Zn 54: 1.00 -0.60 -3.19; Zn 38: 2.21 1.18 2.87; Zn 69: 2.67 1.69 -2.21; Zn 59: 0.07 -3.23 -2.34", "about_this_form": ["The film doesn't go back once this defect is undone, so its changes include a lasting rearrangement."], "O": "atom 74", "is": "the most changed O within 4 Å", "neighbours_(and_how_many_O_each_metal_has)": "In at 2.04 Å (5 O), In at 2.12 Å (5 O), In at 2.27 Å (6 O)", "from_the_defect_Å": 3.03, "in_the_perfect_film": "In at 2.05 Å (5 O), In at 2.09 Å (5 O), In at 2.21 Å (6 O)", "moved_from_there_Å": 0.38, "initial-state_shift_in_r²SCAN_eV": 0.35, "of_which_the_change_from_the_perfect_film_eV": 0.41, "absorption_in_the_perfect_film": {"cross-section_in_Mb_at_every_0.5_eV_from_528_eV": {"r²SCAN, whole hole": "0.00 0.00 0.00 0.01 0.04 0.12 0.26 0.47 0.64 0.73 0.78 0.80 0.75 0.68 0.68 0.66 0.64 0.67 0.67 0.61 0.56 0.59 0.62 0.52 0.43 0.43 0.41 0.38 0.36 0.36 0.36 0.37 0.37 0.40 0.42 0.42 0.39 0.35 0.33 0.34 0.34", "r²SCAN, half a hole": "0.00 0.00 0.00 0.02 0.08 0.18 0.35 0.53 0.64 0.75 0.81 0.83 0.82 0.81 0.82 0.81 0.79 0.81 0.80 0.73 0.74 0.81 0.73 0.59 0.54 0.53 0.49 0.46 0.46 0.47 0.44 0.42 0.44 0.46 0.47 0.46 0.41 0.39 0.39 0.37 0.37", "LAK, whole hole": "0.00 0.00 0.00 0.01 0.05 0.14 0.29 0.47 0.60 0.67 0.72 0.77 0.77 0.71 0.69 0.65 0.63 0.65 0.64 0.57 0.52 0.56 0.59 0.50 0.42 0.41 0.40 0.37 0.35 0.35 0.36 0.38 0.38 0.40 0.42 0.42 0.38 0.34 0.33 0.34 0.34"}, "peaks_in_eV_(and_Mb)": {"r²SCAN, whole hole": "533.5 (0.80), 536.7 (0.68), 538.9 (0.63), 545.3 (0.42)", "r²SCAN, half a hole": "533.6 (0.83), 536.6 (0.82), 538.5 (0.81), 545.1 (0.47)", "LAK, whole hole": "533.7 (0.78), 536.7 (0.66), 538.9 (0.59), 545.2 (0.42)"}, "edge_eV": {"r²SCAN, whole hole": 530.97, "r²SCAN, half a hole": 530.73, "LAK, whole hole": 530.89}, "mean_energy_eV": {"r²SCAN, whole hole": 538.25, "r²SCAN, half a hole": 538.26, "LAK, whole hole": 538.24}}, "absorption_with_the_defect": {"cross-section_in_Mb_at_every_0.5_eV_from_528_eV": {"r²SCAN, whole hole": "0.00 0.00 0.00 0.00 0.03 0.10 0.23 0.51 0.84 0.95 0.91 0.86 0.72 0.57 0.57 0.62 0.58 0.56 0.59 0.63 0.63 0.61 0.60 0.54 0.44 0.40 0.38 0.38 0.37 0.36 0.36 0.35 0.33 0.33 0.37 0.39 0.39 0.39 0.40 0.43 0.46", "r²SCAN, half a hole": "0.00 0.00 0.00 0.02 0.06 0.15 0.32 0.58 0.79 0.98 1.08 0.99 0.81 0.72 0.75 0.73 0.70 0.69 0.74 0.78 0.77 0.79 0.77 0.63 0.53 0.49 0.48 0.46 0.45 0.44 0.42 0.38 0.37 0.40 0.42 0.43 0.44 0.45 0.46 0.49 0.49", "LAK, whole hole": "0.00 0.00 0.00 0.01 0.04 0.12 0.26 0.57 0.84 0.88 0.84 0.81 0.70 0.57 0.57 0.62 0.58 0.55 0.57 0.61 0.60 0.58 0.57 0.50 0.41 0.37 0.37 0.37 0.36 0.36 0.36 0.35 0.33 0.35 0.38 0.39 0.38 0.38 0.39 0.42 0.45"}, "peaks_in_eV_(and_Mb)": {"r²SCAN, whole hole": "532.5 (0.95), 535.5 (0.62), 537.7 (0.64)", "r²SCAN, half a hole": "533.0 (1.08), 535.1 (0.75), 538.7 (0.79)", "LAK, whole hole": "532.4 (0.89), 535.5 (0.62), 537.6 (0.62)"}, "edge_eV": {"r²SCAN, whole hole": 531.06, "r²SCAN, half a hole": 530.83, "LAK, whole hole": 530.97}, "mean_energy_eV": {"r²SCAN, whole hole": 538.2, "r²SCAN, half a hole": 538.19, "LAK, whole hole": 538.18}}, "change_from_the_perfect_film_eV": {"edge": {"r²SCAN, whole hole": 0.08, "r²SCAN, half a hole": 0.1, "LAK, whole hole": 0.08}, "mean energy": {"r²SCAN, whole hole": -0.05, "r²SCAN, half a hole": -0.07, "LAK, whole hole": -0.06}}, "run_times": ["r²SCAN ground state, with core levels and field gradients, in VASP, 2 runs (161 to 162 atoms): 630 to 746 s each on 16 vCPUs (AMD EPYC).", "r²SCAN single point with a core hole, and its absorption at that density, in VASP, 2 runs (161 to 162 atoms): 2,104 to 2,532 s each on 16 vCPUs (AMD EPYC).", "r²SCAN single point with half a core hole, and its absorption at that density, in VASP, 2 runs (161 to 162 atoms): 1,766 to 2,427 s each on 16 vCPUs (AMD EPYC, Intel Xeon).", "LAK single point with a core hole, and its absorption at that density, in VASP, 2 runs (161 to 162 atoms): 1,183 to 1,891 s each on 16 vCPUs (AMD EPYC, Intel Xeon).", "LAK ground state, with core levels and field gradients, in VASP, 2 runs (161 to 162 atoms): 807 to 999 s each on 16 vCPUs (AMD EPYC)."]}